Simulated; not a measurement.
{"formula": "Rb2TeSe2", "space_group": "Imm2", "property": "electric field gradients and quadrupole couplings", "method": {"name": "r²SCAN+rVV10", "program": "dft", "known_error": "In our tests on 74 crystals, 83 quadrupole couplings of various elements lay typically 10% from the measured ones, and within 25% four times in five, though small ones can be far off."}, "notes": ["The gradients are for atoms at rest. Vzz is the tensor's principal value of largest size. A coupling is the size of eQVzz/h, for the isotope's tabulated quadrupole moment Q (Stone, IAEA, INDC(NDS)-0833, 2021).", "Spin–orbit coupling is left out, which can move the gradients at and beside Te. In our tests it moved some heavy elements' by next to nothing, and Bi's in Bi₂Se₃ by over half.", "The remaining notes are on the crystal's structure and ground state.", "Without spin–orbit coupling, a narrow gap in r²SCAN+rVV10 of a compound of Sb, Te, Hg or Tl can be too wide as well as too narrow."], "caution": "The crystal's structure or ground state is in some doubt; see the notes after the results.", "structure": {"cell": {"a": 7.982, "b": 10.022, "c": 4.144}, "sites": [["Rb", "4d", 0, 0.3003, 0], ["Te", "2a", 0, 0, 0.4885], ["Se", "4c", 0.2472, 0, 0.0058]], "relaxed_in": "r²SCAN+rVV10", "starting_structure": "a guess, made by putting other elements into another crystal's structure, and relaxing or resizing it with learned potentials"}, "values": {"sites": {"Rb": {"Vzz_1e21_V_per_m2": -1.08, "asymmetry": 0.73, "Vzz_axis": "at 47° to its shortest bond (to Se)", "isotope": "87Rb", "quadrupole_coupling_size_MHz": 3.49, "highest_NQR_line_MHz": 1.89}, "Te": {"Vzz_1e21_V_per_m2": -112, "asymmetry": 0.0}, "Se": {"Vzz_1e21_V_per_m2": -27.6, "asymmetry": 0.42}}}, "ground_state": {"method": "r²SCAN+rVV10", "program": "dft", "energy_above_hull_meV_per_atom": 20, "magnetic_order": "none"}, "notes_on_the_results": {"notes": ["The remaining notes are on the crystal's structure and ground state.", "The crystal lies 20 meV per atom above another structure of this formula, one from our own calculations in space group Cmc2_1."]}, "run_times": {"this_property": ["r²SCAN+rVV10 single point with electric field gradients (5 atoms, 288 k-points): 26 s on 4 vCPUs (Intel Xeon)."]}}